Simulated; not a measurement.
{"formula": "YP5O14", "space_group": "C2/c", "property": "band gap under pressure", "method": {"name": "r²SCAN, from cells of slightly less and more volume with the shape and atoms relaxed, at 0 K", "program": "dft", "known_error": "In our tests of r²SCAN on nine mostly stiff crystals without moments, the gap's dE/d ln V was on average 1.0 eV from the measured one and its dE/dP 7 meV per GPa, though a soft crystal's error per GPa can be many times that."}, "notes": ["The remaining notes are on the crystal's structure and ground state.", "The gap in r²SCAN is typically 20 to 30% too narrow, by our tests."], "values": {"gap_slope_with_pressure_meV_per_GPa": 67.6, "gap_slope_with_log_volume_eV": -4.1, "least_direct_gap_slope_with_log_volume_eV": -4.19, "hydrostatic_bulk_modulus_GPa": 60.6}, "structure": {"cell": {"a": 12.919, "b": 12.791, "c": 12.467, "beta": 91.43}, "sites": [["Y", "4e", 0, 0.0201, 0.25], ["Y", "4e", 0, 0.4684, 0.25], ["P", "8f", 0.0239, 0.3486, 0.5336], ["P", "8f", 0.146, 0.034, 0.9996], ["P", "8f", 0.1488, 0.1683, 0.6029], ["P", "8f", 0.1779, 0.2483, 0.2605], ["P", "8f", 0.1823, 0.3632, 0.8906], ["O", "8f", 0.0239, 0.3983, 0.4273], ["O", "8f", 0.0602, 0.4028, 0.6327], ["O", "8f", 0.0769, 0.0655, 0.087], ["O", "8f", 0.0855, 0.2393, 0.5223], ["O", "8f", 0.0899, 0.1287, 0.693], ["O", "8f", 0.0918, 0.3019, 0.9437], ["O", "8f", 0.113, 0.038, 0.8863], ["O", "8f", 0.1161, 0.1549, 0.2844], ["O", "8f", 0.1291, 0.3491, 0.2322], ["O", "8f", 0.1527, 0.4516, 0.8219], ["O", "8f", 0.1935, 0.0822, 0.5273], ["O", "8f", 0.2419, 0.2731, 0.8348], ["O", "8f", 0.2441, 0.2375, 0.636], ["O", "8f", 0.2496, 0.3966, 0.9916]], "relaxed_in": "r²SCAN", "starting_structure": "a calculated one from the Materials Project"}, "ground_state": {"method": "r²SCAN", "program": "dft", "energy_above_hull_meV_per_atom": 0, "band_gap_eV": 6.3, "magnetic_order": "none"}, "notes_on_the_results": {"notes": ["With 2% less and more volume (steps of 0.02 in ln V), and the shape and atoms relaxed, the pressure changes by +1.29 and −1.14 GPa, which is a bulk modulus of 60.6 GPa. Each 1% of volume changes a by 0.33%, b by 0.33% and c by 0.35%, and the angles too.", "The r²SCAN gap changes by +83 meV when squeezed and by −81 meV when stretched, so dE/d ln V is −4.10 eV and dE/dP is 67.6 meV per GPa.", "The least direct gap changes by +83 meV when squeezed and by −84 meV when stretched, so its dE/d ln V is −4.19 eV and its dE/dP is 69.1 meV per GPa."]}, "run_times": {"this_property": ["r²SCAN relaxation in a fixed cell, 7 runs (80 atoms, 36 k-points): from 34 s (2 steps) to 1.8 min (7 steps) on 16 vCPUs (AMD EPYC), summing to 9.3 min.", "r²SCAN single point with band energies, 3 runs (80 atoms, 12 k-points, bands at 37 k-points): 43 to 48 s each on 16 vCPUs (AMD EPYC), summing to 2.3 min.", "Together these used 3.1 vCPU-hours."]}}